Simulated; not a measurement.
{"formula": "Cs2CuICl6", "space_group": "I4/mmm", "property": "effective masses", "method": {"name": "r²SCAN+rVV10 without spin–orbit coupling or phonons, as the bare bands' conductivity masses, averaged over each edge's carriers at 300 K", "program": "The DFT code and BoltzTraP2 26.3.1", "known_error": "In our tests against HSE06 with spin–orbit coupling, r²SCAN's mean masses were 8% off for the electrons of 12 semiconductors and 13% off for the holes of nine, which were mostly too light."}, "notes": ["A carrier's mass is the harmonic mean over directions.", "The distance to the next band is the least at one k-point, among the states within 0.1 eV of the edge.", "Spin–orbit coupling on its heavy atoms can change the masses markedly.", "Values are capped at 50 mₑ. A heavier mass is only rough, and the interpolation's noise can make it far too light.", "Coordinates of k are in the reciprocal axes of the conventional cell.", "The remaining notes are on the crystal's structure and ground state.", "The ground state's two gaps alone don't show whether spin–orbit coupling has inverted the bands.", "r²SCAN+rVV10 puts Cu's and Ag's filled d levels too high, so such a compound's gap is typically 1 to 2 eV too narrow, and can close.", "With spin–orbit coupling a gap in r²SCAN+rVV10 is usually too narrow, unless the bands are inverted, so it needn't be nearer the real one than the gap without."], "structure": {"cell": {"a": 7.612, "c": 10.676}, "sites": [["Cs", "4d", 0, 0.5, 0.25], ["Cu", "2a", 0, 0, 0], ["I", "2b", 0, 0, 0.5], ["Cl", "4e", 0, 0, 0.2638], ["Cl", "8h", 0.2051, 0.2051, 0]], "relaxed_in": "r²SCAN+rVV10", "starting_structure": "a calculated one from the Alexandria database"}, "values": {"electron_mass_mₑ": 0.22, "electron_masses_by_direction_mₑ": {"in the ab plane": 0.15, "along c": "over 50"}, "electron_density_of_states_mass_mₑ": 1.1, "effective_density_of_conduction_states_at_300_K_per_cm3": 2.8e+19, "conduction_bottom_at": "zone-boundary point k = (0, 0, 1)", "distance_to_the_next_conduction_band_eV": 1.76, "hole_mass_mₑ": 0.51, "hole_masses_by_direction_mₑ": {"in the ab plane": 0.35, "along c": 8.3}, "hole_density_of_states_mass_mₑ": 3.6, "effective_density_of_valence_states_at_300_K_per_cm3": 1.7e+20, "valence_top_at": "zone-boundary point k = (0.5, 0.5, 0)", "distance_to_the_next_valence_band_eV": 0.0}, "ground_state": {"method": "r²SCAN+rVV10", "program": "dft", "energy_above_hull_meV_per_atom": 32, "magnetic_order": "none"}, "notes_on_the_results": {"notes": ["Electrons, whose edge lies at the zone-boundary point k = (0, 0, 1): 0.15 mₑ in the ab plane and 840 along c, with a harmonic mean of 0.22. Their density-of-states mass, with all bands and valleys, is 1.08 mₑ. At the edge's own wavevector, the next band lies 2.24 eV higher. Among the states within 0.1 eV of the edge, that vertical distance falls to about 1.76 eV."]}, "run_times": {"this_property": ["r²SCAN+rVV10 single point with band energies, 2 runs (10 atoms, 75 k-points): 4 s (bands at 2 k-points) and 9 s (bands at 27 k-points) on 4 vCPUs (AMD EPYC).", "r²SCAN+rVV10 single point with band energies, 5 runs (10 atoms, 75 k-points): from 16 s (bands at 248 k-points) to 33 s (bands at 320 k-points) on 16 vCPUs (Intel Xeon), summing to 1.8 min.", "BoltzTraP2, band interpolation and Boltzmann transport (10 atoms, 3 bands, 646 irreducible k-points): 16 s on 4 vCPUs (AMD EPYC).", "Together these used 30 vCPU-minutes."]}}